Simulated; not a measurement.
{"formula": "GeSi3", "space_group": "P-4m2", "property": "point defect", "of": {"defect": "In on Ge's site"}, "method": {"name": "DD-RSH-CAM supercell at one k-point, with the atoms relaxed from where r²SCAN left them after a search in PBEsol, and corrected for its size, with r²SCAN's changes of energy in a larger supercell of 96 atoms", "program": "VASP 6.6.1, with our DFT code for the band gap and the permittivities, and pydefect 0.10.1 for the correction", "known_error": "Four deep acceptors' levels were 0.4 to 1.2 eV deeper than measured; those tests had no larger supercell and no relaxation in the hybrid."}, "notes": ["Charges from +1 to −1 were calculated, in a supercell of 48 atoms whose images lie 10.3 Å apart. There, at one mean-value k-point, away from Γ, VASP relaxed seven defect structures with PBEsol, and then, with r²SCAN, the best at each charge that the defect held. A relaxation stops, often at its first step in the second functional, once it is predicted to gain under 4 meV more in the first or 8 meV in the second, and that gain is counted. One that runs out of steps may have up to 50 meV left. The size correction (after Kumagai and Oba) uses a static permittivity of 12.3.", "Only the nearest neighbours are listed, so longer bonds may be left out."], "caution": "Some of these results are doubtful; see the notes after them.", "structure": {"cell": {"a": 3.885, "c": 5.493}, "sites": [["Ge", "1a", 0, 0, 0], ["Si", "1c", 0.5, 0.5, 0.5], ["Si", "2g", 0, 0.5, 0.2549]], "relaxed_in": "r²SCAN", "starting_structure": "an ordered model of a disordered alloy, made by putting other elements into a structure from the Materials Project or the Crystallography Open Database and relaxing it with the learned potential PET-OMat"}, "values": {"host_band_gap_eV": 0.89, "stable_charges": [0, -1], "transition_levels": [{"charges": "0/-1", "above_valence_band_eV": null, "below_conduction_band_eV": null}]}, "ground_state": {"method": "r²SCAN", "program": "our DFT code", "energy_above_hull_meV_per_atom": 8, "magnetic_order": "none"}, "notes_on_the_results": {"notes": ["VASP then relaxed the perfect cell and three of the defect's structures in DD-RSH-CAM, on the same lattice. The perfect cell's atoms moved by up to 0.01 Å, which gained 0.01 eV, and the defect's structures were given the same moves beforehand. The valence-band top is the perfect cell's highest level, moved by r²SCAN's step from its k-point to the true top. The gap of 0.89 eV is DD-RSH-CAM's by our DFT code on r²SCAN's structure, plus the 0.01 eV by which relaxing widened it at the cell's k-point. DD-RSH-CAM's share of exact exchange falls from 100% at short range to 8% at long range, which is the inverse of the crystal's electronic permittivity, and is half way between at 0.4 Å.", "A carrier is widely spread in the hybrid. In so small a cell its exchange with itself and the size correction then make its level too deep, so that isn't settled. In our tests such acceptors came out 0.15 to 0.35 eV deeper than measured.", "With r²SCAN, VASP also relaxed the states that are stable or nearly so in a larger supercell, of 96 atoms whose images lie 13.5 Å apart, and corrected them likewise. That changed their energies by +0.31 eV at +1, +0.15 eV at 0 and −0.02 eV at −1. DD-RSH-CAM wasn't run in that cell, and its energies at those charges are given the same changes. A still larger cell might move a level by up to as much again, either way.", "As the Fermi level rises through the gap, the defect's charge goes from 0 to −1. (0/−1) isn't settled, and came out 0.22 eV above the valence-band top and 0.67 eV below the conduction-band bottom. No positive state was found to be stable in the gap (though the crossing (+1/0) lies only 0.04 eV inside the valence band).", "Counting from the valence-band top, the study from r²SCAN's energies, in HSE06's gap of 0.9 eV, has (0/−1) at 0.04 eV. That puts (0/−1) 0.89 eV below HSE06's conduction-band bottom.", "At a charge of −1, it has 4 Si at 2.54 Å, where Ge had 4 Si at 2.39 Å. At a charge of 0, with one unpaired electron and 53% of the atoms' spin on one In, two Si and three Ge, it has 4 Si at 2.53 to 2.58 Å, where Ge had 4 Si at 2.39 Å.", "The defect's own relaxation in DD-RSH-CAM gained 0.02 eV at +1, 0.02 eV at 0 and 0.02 eV at −1. At a charge of 0 a carrier has a wide orbital, which in so small a cell gains up to 0.16 eV too much by exchange with itself, so it may be bound that much less.", "The following capture's numbers are only for information, and aren't settled, since its level isn't. At a charge of 0 the defect can capture an electron from the conduction-band bottom, which frees 0.67 eV. The atoms then move, by 0.8 amu^½ Å in mass-weighted distance, and give 0.09 eV to phonons, so the emission peaks at 0.58 eV. By the forces that set off that motion, the phonons' mean energy is 44 meV, and so the Huang–Rhys factor is 2.1. That makes the band 0.15 eV wide at half its height in the cold, and 0.18 eV at 300 K. The two states' parabolas cross 0.90 eV up, which is the classical barrier to capture without light. Any error in DD-RSH-CAM's gap passes into these energies.", "The remaining notes are on the crystal's structure and ground state.", "At its size, the gap in r²SCAN is typically 20 to 40% too narrow, by our tests, and can be under half the real one."]}, "run_times": {"this_property": ["Our DFT code, r²SCAN DFPT permittivity and Born charges with their ground state (4 atoms, 256 k-points, 1,372-point k-mesh for the density and further k-points of its own for the field's response): 26 s on 4 vCPUs (AMD EPYC).", "Our DFT code, RPA@r²SCAN dielectric matrix at one q-point with its ground state (4 atoms, 4 k-points, 744 empty bands, 150 eV screening cutoff): 4 s on 4 vCPUs (AMD EPYC).", "Our DFT code, DD-RSH-CAM single point (4 atoms, 245 k-points): 15 s on 16 vCPUs (AMD EPYC).", "Our DFT code, DD-RSH-CAM's screened stand-in single point with band energies (4 atoms, 245 k-points, bands at 4 k-points): 34 s on 16 vCPUs (AMD EPYC).", "Our DFT code, r²SCAN single point (4 atoms, 108 k-points): 3 s on 4 vCPUs (AMD EPYC).", "Our DFT code, HSE06 single point with band energies (4 atoms, 245 k-points, bands at 4 k-points): 32 s on 16 vCPUs (AMD EPYC).", "Our DFT code, r²SCAN single point with band energies (4 atoms, 216 k-points, bands at 4 k-points): 5 s on 4 vCPUs (AMD EPYC).", "Our DFT code, r²SCAN DFPT Γ-point phonons, permittivity and Born charges with their ground state (4 atoms, 256 k-points, 1,372-point k-mesh for the density and further k-points of its own for the field's response): 28 s on 4 vCPUs (AMD EPYC).", "pydefect, finite-size charge corrections, 13 runs: 1 to 2 s each on 4 vCPUs (AMD EPYC), summing to 25 s.", "Its runs, timed or not, include those on the perfect crystal, and the semilocal search for the defect's structures."]}}